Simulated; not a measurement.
{"formula": "HfPd5Si", "space_group": "P4/mmm", "property": "shifts of the vibrations at Γ with pressure", "method": {"name": "harmonic modes at Γ, from force constants by perturbation theory in r²SCAN, in cells with 2% less and more volume, with the shape and atoms relaxed", "program": "The DFT code, with our own scripts for the modes and their slopes", "known_error": "In our only test on a metal, Sb, the slope was nearly twice the measured one, while in 14 insulators without moments, half of 62 measured slopes, all under 10 cm⁻¹ per GPa, were met within 0.4."}, "notes": ["A Grüneisen parameter is −d ln ν/d ln V, and a slope is that times the frequency over the bulk modulus, both at zero pressure and 0 K.", "In our tests, two codes' Grüneisen parameters differed by up to 0.15 for lines above 170 cm⁻¹, and mostly by up to 0.4 for those from 90 to 150, and none under 90 was compared. For a line near 90 cm⁻¹ that pressure softens fast, they were −5.9 and −4.4.", "In our tests on 20 non-magnetic metals in r²SCAN, 1.5 times the k-points along each axis changed the highest line's Grüneisen parameter by 3% or less in 18, and by 10 and 14% in the other two.", "The k-points can move a metal's low modes far: in our tests a denser mesh raised one by half in one metal, and made a large imaginary one real in another.", "The values leave out spin–orbit coupling."], "caution": "Some of these results are doubtful; see the notes after them.", "values": {"highest_mode_slope_cm-1_per_GPa": 3.9, "highest_mode_gruneisen_parameter": 2.13, "least_gruneisen_parameter_of_modes_from_50_cm-1": 1.8, "modes": [{"frequency_cm-1": 106, "symmetry": "Eg", "allowed_in": "Raman", "gruneisen_parameter": 1.8, "slope_cm-1_per_GPa": 1.0, "kinetic_energy_and_motion": "Pd 100%"}, {"frequency_cm-1": 117, "symmetry": "Eu", "allowed_in": "infrared", "gruneisen_parameter": 2.1, "slope_cm-1_per_GPa": 1.3, "kinetic_energy_and_motion": "Hf 68%, Pd 28%"}, {"frequency_cm-1": 133, "symmetry": "A2u", "allowed_in": "infrared", "gruneisen_parameter": 2.0, "slope_cm-1_per_GPa": 1.4, "kinetic_energy_and_motion": "Hf 68%, Pd 32%"}, {"frequency_cm-1": 138, "symmetry": "B2u", "allowed_in": "neither Raman nor infrared", "gruneisen_parameter": 2.0, "slope_cm-1_per_GPa": 1.5, "kinetic_energy_and_motion": "Pd 100%"}, {"frequency_cm-1": 147, "symmetry": "Eu", "allowed_in": "infrared", "gruneisen_parameter": 2.4, "slope_cm-1_per_GPa": 1.9, "kinetic_energy_and_motion": "Pd 96%"}, {"frequency_cm-1": 168, "symmetry": "B1g", "allowed_in": "Raman", "gruneisen_parameter": 2.4, "slope_cm-1_per_GPa": 2.2, "kinetic_energy_and_motion": "Pd 100%"}, {"frequency_cm-1": 181, "symmetry": "A1g", "allowed_in": "Raman", "gruneisen_parameter": 2.3, "slope_cm-1_per_GPa": 2.2, "kinetic_energy_and_motion": "Pd 100%"}, {"frequency_cm-1": 189, "symmetry": "A2u", "allowed_in": "infrared", "gruneisen_parameter": 2.17, "slope_cm-1_per_GPa": 2.2, "kinetic_energy_and_motion": "Pd 93%"}, {"frequency_cm-1": 190, "symmetry": "Eu", "allowed_in": "infrared", "gruneisen_parameter": 1.97, "slope_cm-1_per_GPa": 2.0, "kinetic_energy_and_motion": "Pd 85%"}, {"frequency_cm-1": 204, "symmetry": "Eg", "allowed_in": "Raman", "gruneisen_parameter": 2.21, "slope_cm-1_per_GPa": 2.4, "kinetic_energy_and_motion": "Pd 100%"}, {"frequency_cm-1": 327, "symmetry": "Eu", "allowed_in": "infrared", "gruneisen_parameter": 2.32, "slope_cm-1_per_GPa": 4.0, "kinetic_energy_and_motion": "Si 81%, Pd 19%; stretches Pd–Si"}, {"frequency_cm-1": 345, "symmetry": "A2u", "allowed_in": "infrared", "gruneisen_parameter": 2.13, "slope_cm-1_per_GPa": 3.9, "kinetic_energy_and_motion": "Si 96%; stretches Pd–Si"}], "bulk_modulus_GPa": 188, "percent_change_of_axes_for_1_percent_of_volume": {"a": 0.34, "c": 0.32}}, "structure": {"cell": {"a": 3.98, "c": 6.868}, "sites": [["Hf", "1a", 0, 0, 0], ["Pd", "1c", 0.5, 0.5, 0], ["Pd", "4i", 0, 0.5, 0.2904], ["Si", "1d", 0.5, 0.5, 0.5]], "relaxed_in": "r²SCAN", "starting_structure": "a calculated one from the Alexandria database"}, "ground_state": {"method": "r²SCAN", "program": "dft", "energy_above_hull_meV_per_atom": 0, "magnetic_order": "none"}, "notes_on_the_results": {"notes": ["If it's really a metal, free electrons largely hide the infrared lines.", "A separate calculation of its harmonic spectrum, by frozen waves, found no imaginary mode at its own wavevectors."]}, "run_times": {"this_property": ["r²SCAN relaxation in a fixed cell, 5 runs (7 atoms, 810 k-points): from 7 s (1 step) to 35 s (3 steps) on 16 vCPUs (Intel Xeon), summing to 72 s.", "r²SCAN DFPT Γ-point phonons with their ground state, 3 runs (7 atoms, 810 k-points): 9.8 to 16 min each on 16 vCPUs (Intel Xeon), summing to 39 min.", "Together these used 11 vCPU-hours."]}}